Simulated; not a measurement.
{"formula": "Zr2TiPd4As4", "space_group": "Pm", "property": "orbital make-up of the electronic states", "method": {"name": "r²SCAN, with Löwdin's projections of the states", "program": "our DFT code", "known_error": "In our tests on 61 crystals, our DFT code and VASP agreed within 0.05 eV on a centre and 1 point on a share nine times in ten, but another choice of orbitals often changes a share by 10 to 60% of itself, and typically moves a centre by 0.1 eV, or by 0.3 for an early metal's d and 0.7 for a metal's p."}, "notes": ["Our DFT code projects the states on free atoms' orbitals, made orthogonal by Löwdin's method, and our own script averages over energy, so counts and shares are approximate.", "A shell's centre is the mean energy of the middle 80% of its filled states, over all its element's atoms, and its marks are the means around their 10% and 90% points. Its count includes its share of the bonds, so a formally empty shell has one too.", "Energies are from the Fermi level, and states are counted down to −12 eV, or −17 for Zr 4d, Ti 3d, As 4s and As 4p. A shell may have gaps between its marks, so its centre is a mean and needn't be a level. Weight in a distant band can pull a mark far out, and the centre too.", "Densities of states are of both spins, and are converged to about 5%, except beside narrow peaks and in dips. Those at the Fermi level are averaged over about 0.1 eV, so beside a steep edge they take in its tail.", "The rest of the states lies in shells that aren't named, such as most elements' outer s, or in no orbital, as between the atoms. Most metals' empty p shells aren't projected on, so their neighbours' counts and shares take in part of that weight."], "structure": {"cell": {"a": 6.546, "b": 3.901, "c": 7.653, "beta": 90.15}, "sites": [["Zr", "1a", 0, 0, 0], ["Zr", "1b", 0.4309, 0.5, 0.4933], ["Ti", "1a", 0.509, 0, 0.868], ["Pd", "1a", 0.112, 0, 0.6219], ["Pd", "1a", 0.5986, 0, 0.2419], ["Pd", "1b", 0.3259, 0.5, 0.1221], ["Pd", "1b", 0.8171, 0.5, 0.7398], ["As", "1a", 0.1891, 0, 0.3062], ["As", "1a", 0.7114, 0, 0.5607], ["As", "1b", 0.23, 0.5, 0.8089], ["As", "1b", 0.7189, 0.5, 0.057]], "relaxed_in": "r²SCAN", "starting_structure": "a calculated one from the Open Quantum Materials Database"}, "values": {"filled_shells": {"Zr 4d": {"electrons_per_atom": 3.0, "centre_eV": -2.95, "lower_mark_eV": -7.6, "upper_mark_eV": -0.7}, "Ti 3d": {"electrons_per_atom": 2.9, "centre_eV": -2.16, "lower_mark_eV": -5.8, "upper_mark_eV": -0.6}, "Pd 4d": {"electrons_per_atom": 9.2, "centre_eV": -3.7, "lower_mark_eV": -5.6, "upper_mark_eV": -1.7}, "As 4s": {"electrons_per_atom": 1.6, "centre_eV": -12.03, "lower_mark_eV": -12.7, "upper_mark_eV": -7.3}, "As 4p": {"electrons_per_atom": 3.7, "centre_eV": -4.08, "lower_mark_eV": -6.2, "upper_mark_eV": -1.1}}, "states_at_the_fermi_level_per_eV_per_atom": 0.15, "mean_states_per_eV_per_atom_in_ranges_from_the_fermi_level": {"−1.5 to 0 eV": 0.51, "−0.3 to 0 eV": 0.15, "0 to 0.3 eV": 0.34, "0 to 1.5 eV": 0.62}, "shares_at_the_fermi_level_percent": {"Ti 3d": 29, "Zr 4d": 27, "Pd 4d": 20, "As 4p": 19, "As 4s": 1, "the rest": 4}, "states_at_the_fermi_level_per_eV_per_atom_of_its_element": {"Zr 4d": 0.22, "Ti 3d": 0.47, "Pd 4d": 0.083, "As 4s": 0.005, "As 4p": 0.077}}, "ground_state": {"method": "r²SCAN", "program": "our DFT code", "energy_above_hull_meV_per_atom": 6, "magnetic_order": "none"}, "notes_on_the_results": {"notes": ["Within 1.5 eV of the Fermi level the density of states, per eV and atom and averaged over about 0.1 eV, is highest (0.93) at +0.70 eV. Within 1.5 eV of the Fermi level it is lowest (0.13) at −0.05 eV."]}, "run_times": {"this_property": ["Our DFT code, r²SCAN single point with density of states (11 atoms, 270 k-points, 1,530-point k-mesh for the density of states): 87 s on 16 vCPUs (AMD EPYC)."]}}